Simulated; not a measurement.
{"formula": "Ca2Fe3O8", "space_group": "P-1", "property": "magnetic ground state among collinear orders", "method": {"name": "r²SCAN+U (U = 2.5 eV on Fe)", "program": "dft", "known_error": "On oxides and halides with a U in our tests, it told rightly whether a magnet has a net moment or is an antiferromagnet in 158 of 184, missed measured ordered moments by 0.3 μB on average, and gave an order to 10 of 11 that really have none. Its competing phases and elements may have used one too. Put on one zero, their energies agreed within 0.13 meV per atom in nine of ten, but about one magnetic run in fifty ended in another state."}, "notes": ["The moments are spins alone, and a site's is that within a sphere whose radius is about 0.4 of its atom's shortest bond.", "A label such as Fe1 counts that element's sites, in the structure's order.", "In our tests on oxides, the gap in r²SCAN with a U missed measured ones by 0.5 eV on average, and was about as often too wide as too narrow."], "caution": "Some of these results are doubtful; see the notes after them.", "values": {"magnetic_order": "antiferromagnetic", "kind_of_order_is_decided_in_this_method": true, "net_moment_μB_per_formula_unit": 0.0, "site_moments_μB": {"Fe1": [3.32, -3.32], "Fe2": [3.15, -3.15], "O4": [0.1, -0.1]}, "list_of_orders": [{"order": "the ground state's order (spins opposed in all of the Fe2–Fe2 pairs at 2.82 Å, all of the Fe1–Fe2 pairs at 2.84 Å, all at 3.15 Å and none at 5.24 Å)", "energy_meV_per_magnetic_atom": -93}, {"order": "spins opposed in all of the Fe2–Fe2 pairs at 2.82 Å, all of the Fe1–Fe2 pairs at 2.84 Å, all at 3.15 Å and half at 5.24 Å", "energy_meV_per_magnetic_atom": -92}, {"order": "spins opposed in all of the Fe2–Fe2 pairs at 2.82 Å, all of the Fe1–Fe2 pairs at 2.84 Å, none at 3.15 Å and half at 5.24 Å", "energy_meV_per_magnetic_atom": -76}, {"order": "parallel spins", "energy_meV_per_magnetic_atom": 0}]}, "structure": {"cell": {"a": 4.946, "b": 6.237, "c": 6.28, "alpha": 118.71, "beta": 107.32, "gamma": 93.69}, "sites": [["Ca", "2i", 0.1603, 0.7292, 0.4462], ["Fe", "1a", 0, 0, 0], ["Fe", "2i", 0.4898, 0.288, 0.0242], ["O", "2i", 0.0971, 0.1014, 0.7905], ["O", "2i", 0.1312, 0.6707, 0.7983], ["O", "2i", 0.3872, 0.1674, 0.2171], ["O", "2i", 0.4591, 0.6433, 0.211]], "relaxed_in": "r²SCAN+U (U = 2.5 eV on Fe)", "starting_structure": "a calculated one from the Materials Project"}, "ground_state": {"method": "r²SCAN+U", "program": "dft", "energy_above_hull_meV_per_atom": 40}, "notes_on_the_results": {"notes": ["By their coarse meshes of k-points, the list's energies can be several meV off.", "Spins are opposed in all of the Fe2–Fe2 pairs at 2.80 Å and in all of the Fe1–Fe2 pairs at 2.84 Å. The spins form alternating (010) layers, 1.5 to 2.2 Å apart.", "This is the lowest state found from 18 collinear starts. The list's distances and energies, per Fe, are from rougher runs with fewer k-points, on the structure relaxed from parallel spins. With the two compared states relaxed and with the full k-points, this state lies 100 meV per Fe below parallel spins. The list leaves out further states, from −76 up.", "The electrons with a U may settle in several states, and this is the lowest that a search found in this cell."]}}